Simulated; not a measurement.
{"formula": "K6InTe4Cl", "space_group": "P6_3mc", "property": "electronic permittivity and Born charges", "method": {"name": "HSE06 perturbation theory, with the ions held, on the structure from r²SCAN+rVV10", "program": "dft", "known_error": "In our tests of HSE06 on 19 crystals without moments, the electronic permittivity was typically 2% from the measured one, and at worst 35% too low."}, "notes": ["The indices and the reflectance, at normal incidence, hold well below the gap and above the vibrations, and the polarisability is by Clausius and Mossotti's relation. A single permittivity is a mean over directions, and the single index and the reflectance follow from the mean electronic permittivity. The principal indices are listed lowest first, and the birefringence is their spread.", "Tensors have x along a and y in the plane of a and b, and a Born tensor is that of the atom at its site's listed position, with a row for each direction of the field. An element's sites are numbered in the structure's order.", "The structure's stability wasn't tested in HSE06.", "The values leave out spin–orbit coupling.", "The remaining notes are on the crystal's structure and ground state.", "The gap in r²SCAN+rVV10 is typically 20 to 30% too narrow, by our tests.", "With spin–orbit coupling a gap in r²SCAN+rVV10 is usually too narrow, so it needn't be nearer the real one than the gap without."], "caution": "The crystal's structure or ground state is in some doubt; see the notes after the results.", "values": {"electronic_permittivity": 3.92, "refractive_index": 1.98, "principal_refractive_indices": [1.972, 1.972, 1.991], "birefringence": 0.019, "reflectance_below_the_gap": 0.108, "electronic_polarisability_Å3_per_formula_unit": 51.5, "electronic_permittivity_tensor": [[3.89, 0, 0], [0, 3.89, 0], [0, 0, 3.97]], "born_charges_e": [{"site": "K1", "mean": 1.25, "tensor": [[1.28, 0.07, -0.08], [0.07, 1.36, 0.04], [-0.16, 0.09, 1.12]]}, {"site": "K2", "mean": 1.07, "tensor": [[1.23, -0.32, -0.19], [-0.32, 0.86, 0.11], [-0.04, 0.02, 1.1]]}, {"site": "In", "mean": 2.09, "tensor": [[2.01, 0, 0], [0, 2.01, 0], [0, 0, 2.26]]}, {"site": "Te1", "mean": -1.92, "tensor": [[-1.63, 0, 0], [0, -1.63, 0], [0, 0, -2.49]]}, {"site": "Te2", "mean": -1.88, "tensor": [[-2.04, 0.15, -0.27], [0.15, -1.87, 0.16], [-0.27, 0.16, -1.72]]}, {"site": "Cl", "mean": -1.51, "tensor": [[-1.62, 0, 0], [0, -1.62, 0], [0, 0, -1.27]]}]}, "structure": {"cell": {"a": 11.31, "c": 7.908}, "sites": [["K", "6c", 0.1244, 0.8756, 0], ["K", "6c", 0.4805, 0.5195, 0.2989], ["In", "2b", "1/3", "2/3", 0.6824], ["Te", "2b", "1/3", "2/3", 0.0361], ["Te", "6c", 0.1979, 0.8021, 0.5752], ["Cl", "2a", 0, 0, 0.2571]], "relaxed_in": "r²SCAN+rVV10", "starting_structure": "a measured one from the Crystallography Open Database"}, "ground_state": {"method": "r²SCAN+rVV10", "program": "dft", "energy_above_hull_meV_per_atom": 0, "magnetic_order": "none"}, "notes_on_the_results": {"notes": ["The remaining notes are on the crystal's structure and ground state.", "The ground state's band edges weren't searched for again with spin–orbit coupling, so its gap with that may be too wide."]}, "run_times": {"this_property": ["HSE06 single point (24 atoms, 12 k-points): 88 s on 16 vCPUs (AMD EPYC).", "HSE06 DFPT permittivity and Born charges with their ground state (24 atoms, 12 k-points, further k-points of its own for the field's response): 2.5 min on 32 vCPUs (AMD EPYC).", "Together these used 1.7 vCPU-hours."]}}